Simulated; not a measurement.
{"formula": "Tl2PtI4Br2", "space_group": "C2/m", "property": "spin–orbit splittings at the band edges", "method": {"name": "r²SCAN with spin–orbit coupling", "program": "dft", "known_error": "In our tests on 11 semiconductors with no atom heavier than tellurium, r²SCAN's split-off energies were typically 5% under the measured ones (in Carrier and Wei, arXiv:cond-mat/0403409), while its gaps are usually too narrow, and its spin splittings have had only one test against measurement (Sakano et al., arXiv:1205.3005)."}, "notes": ["The bands, and so the gap, were made self-consistent with spin–orbit coupling, with no atom moved.", "The crystal has an inversion, which with time reversal keeps every level twofold, so no band's spins are split.", "Coordinates of k are in the reciprocal axes of the conventional cell."], "caution": "The crystal's structure or ground state is in some doubt; see the notes after the results.", "structure": {"cell": {"a": 12.564, "b": 7.727, "c": 7.955, "beta": 128.16}, "sites": [["Tl", "4i", 0.2494, 0, 0.7154], ["Pt", "2a", 0, 0, 0], ["I", "8j", 0.0309, 0.2434, 0.7937], ["Br", "4i", 0.2483, 0, 0.2939]], "relaxed_in": "r²SCAN+rVV10", "starting_structure": "a calculated one from the Alexandria database"}, "values": {"r²SCAN_gap_without_the_coupling_eV": 0.69, "r²SCAN_gap_with_the_coupling_eV": 0.68, "valence_top_at": "near k = (0.28, 0.01, −0.01)", "conduction_bottom_at": "zone-boundary point k = (1, 0, 0)", "valence_spin_splitting_meV": 0, "valence_spin_splitting_coefficient_α_eV_Å": 0, "conduction_spin_splitting_meV": 0, "conduction_spin_splitting_coefficient_α_eV_Å": 0}, "ground_state": {"method": "r²SCAN+rVV10", "program": "dft", "energy_above_hull_meV_per_atom": 6, "magnetic_order": "none"}, "notes_on_the_results": {"notes": ["Without the coupling, neither edge is a threefold level that lies clear of the other bands, so no split-off energy is given.", "The remaining notes are on the crystal's structure and ground state.", "In our tests on compounds of Rh, Ir, Pd, Pt or Au with oxygen or a halogen, so narrow a gap in r²SCAN+rVV10 was typically 45 to 65% narrower than HSE06's, which may itself be too wide."]}, "run_times": {"this_property": ["r²SCAN single point, 2 runs (9 atoms): 16 s (3×3×3 k-mesh) and 18 s (5×5×5 k-mesh) on 4 vCPUs (Intel Xeon).", "r²SCAN single point with band energies (9 atoms, 72 k-points, bands at 145 k-points): 10 s on 16 vCPUs (AMD EPYC).", "r²SCAN single point with band energies, 2 runs (9 atoms, 72 k-points): 13 s (bands at 22 k-points) and 15 s (bands at 30 k-points) on 4 vCPUs (AMD EPYC).", "r²SCAN+SOC single point with band energies (9 atoms, 60 k-points, with a search for the band edges over many further k-points): 20 s on 16 vCPUs (AMD EPYC).", "Together these used 12 vCPU-minutes."]}}